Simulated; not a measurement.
{"formula": "TiSi2", "space_group": "Fddd", "property": "relaxed structure and ground state", "method": {"name": "B3LYP", "program": "dft", "in_general": "The crystal is relaxed with density functional theory in a plane-wave PAW code, using B3LYP, a hybrid functional that was fitted to molecules, with a fifth of exact exchange, with spin. DFT starts from a learned potential's guess (PET-MAD or PET-OMat) where that lies near the starting structure, and from the starting structure too where the guess goes far. A few collinear magnetic orders are tried wherever a moment survives, and the relaxation keeps the starting symmetry unless such an order lowers it. All this is at 0 K, for perfectly ordered crystals, without zero-point energy, spin–orbit coupling, a Hubbard U or long-range dispersion forces. Here r²SCAN relaxes each crystal first and searches its magnetic orders. B3LYP then relaxes it again on a coarser k-mesh, and its energy is corrected to the usual mesh by the change that r²SCAN shows between the two. In HSE06, where we tested it, that leaves an error of about 2 meV per atom in an insulator, and up to 20 in a metal. Where both functionals give a crystal no moments and a gap of over 0.15 eV, and r²SCAN shows that the coarser mesh displaces its structure, that is corrected in the same way."}, "notes": ["B3LYP began from r²SCAN's result, and ran on a coarser k-mesh. Its energy is corrected to the usual mesh by the change that r²SCAN shows between the two, which in a metal leaves it uncertain by 5 to 20 meV per atom."], "structure": {"origin_choice": 2, "cell": {"a": 4.849, "b": 8.381, "c": 8.519}, "sites": [["Ti", "8a", 0.125, 0.125, 0.125], ["Si", "16f", 0.125, 0.4607, 0.125]], "relaxed_in": "B3LYP", "starting_structure": "a measured one from the Crystallography Open Database", "before_relaxation": {"space_group": "Fddd", "origin_choice": 2, "cell": {"a": 4.8, "b": 8.268, "c": 8.552}, "sites": [["Ti", "8a", 0.125, 0.125, 0.125], ["Si", "16f", 0.125, 0.4617, 0.125]]}}, "values": {"volume_Å3_per_atom": 14.42, "density_g_per_cm3": 3.99, "band_gap_eV": 0.0, "magnetic_order": "none"}, "measured": ["Measured at an unlisted temperature: a = 4.800 Å, b = 8.268 Å and c = 8.552 Å (Materials Research Society Symposia Proceedings 646 N4.3.1, 2001; COD 1532210). The relaxed volume is 2.0% larger. In the measured cell, the relaxed fractional coordinates put every atom within 0.01 Å of its measured place."], "notes_on_the_results": {"notes": ["Relaxed TiSi₂: space group Fddd, 6 atoms in the primitive cell, 14.42 Å³ per atom, 3.99 g/cm³", "Neighbours: Ti has 10 Si (4 at 2.55, 4 at 2.79 and 2 at 2.81 Å) and 4 Ti at 3.22 Å. Si has 5 Si (2 at 2.54, 1 at 2.75 and 2 at 2.82 Å) and 5 Ti (2 at 2.55, 2 at 2.79 and 1 at 2.81 Å).", "Formation energy: −0.274 eV per atom, from hcp Ti (space group P6_3/mmc) and Si (space group Fd-3m).", "Magnetism: no moments. No lower state with moments came from a search in r²SCAN, or from a start with high spins in B3LYP.", "r²SCAN had relaxed the crystal to 13.96 Å³ per atom.", "Band gap (B3LYP): none, so it is a metal."]}, "run_times": {"this_calculation": ["r²SCAN single point, 7 runs (6 atoms): from 5 s (135 k-points) to 19 s (1,080 k-points) on 4 vCPUs (Intel Xeon), summing to 73 s.", "r²SCAN relaxation (6 atoms, 8×8×8 k-mesh, 6 steps): 16 s on 4 vCPUs (Intel Xeon).", "r²SCAN relaxation (6 atoms, 1,080 k-points, 5 steps): 11 s on 16 vCPUs (Intel Xeon).", "B3LYP single point, 3 runs (6 atoms, 135 k-points): from 35 s to 1.8 min (spin-polarised) on 16 vCPUs, summing to 3.7 min.", "B3LYP relaxation (6 atoms, 135 k-points, 8 steps): 2.0 min on 16 vCPUs (AMD EPYC).", "Together these used 99 vCPU-minutes."]}}